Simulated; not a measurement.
{"formula": "ScIr2Si2", "space_group": "I4/mmm", "property": "plasma frequency and Fermi velocity", "method": {"name": "r²SCAN", "program": "The DFT code and BoltzTraP2 26.3.1", "known_error": "In our tests on 28 metals, its plasma frequencies missed the measured ones by 13% in the median and were mostly too high, most of all in the magnets Fe and FeSn, at 1.7 and 2.6 times the measured."}, "notes": ["BoltzTraP2 interpolated the bands from 264 irreducible k-points. The sums over the Fermi surface are at 300 K, without spin–orbit coupling. The plasma frequency is Drude's, unscreened. All electrons are taken to have one mean free path λ, which isn't calculated. Correlations that make electrons heavier are left out."], "structure": {"cell": {"a": 4.008, "c": 9.717}, "sites": [["Sc", "2a", 0, 0, 0], ["Ir", "4d", 0, 0.5, 0.25], ["Si", "4e", 0, 0, 0.3805]], "relaxed_in": "r²SCAN", "starting_structure": "a calculated one, made by putting other elements into a structure from the Materials Project or the Crystallography Open Database and relaxing it with the learned potential PET-OMat"}, "values": {"plasma_frequency_eV": 4.48, "rms_fermi_velocity_1e5_m_per_s": 5.51, "resistivity_times_mean_free_path_1e-16_ohm_m2": 15.5, "lowest_plasma_frequency_eV": 3.91, "highest_plasma_frequency_eV": 5.44, "resistivity_times_mean_free_path_along_best_axis_1e-16_ohm_m2": 11.1, "resistivity_times_mean_free_path_along_worst_axis_1e-16_ohm_m2": 19.4}, "ground_state": {"method": "r²SCAN", "program": "dft", "energy_above_hull_meV_per_atom": 0, "magnetic_order": "none"}, "notes_on_the_results": {"notes": ["The plasma frequency is 3.91 eV in the ab plane and 5.44 along c, with a root mean square of 4.48. On their own k-mesh, these sums have 0.39 states per eV and atom at the Fermi level.", "The resistivity times λ is 19.4 × 10⁻¹⁶ Ω m² in the ab plane and 11.1 along c, with a harmonic mean of 15.5."]}, "run_times": {"this_property": ["r²SCAN single point with band energies, 3 runs (5 atoms, 576 k-points): from 7 s (bands at 100 k-points) to 13 s (bands at 320 k-points) on 4 vCPUs (AMD EPYC), summing to 32 s.", "BoltzTraP2, band interpolation and Boltzmann transport, 2 runs (5 atoms, 3 bands): 7 s (100 irreducible k-points) and 8 s (264 irreducible k-points) on 4 vCPUs (Intel Xeon).", "Together these used 3.1 vCPU-minutes."]}}